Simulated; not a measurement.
{"material": "amorphous Si₇₀H₃₀ at 1.919 g/cm³", "nominal_atomic_percent": {"H": 30.0, "Si": 70.0}, "how_its_cells_were_made": "Learned potentials (NEPs) cooled 6 melts of about 127 atoms (starting temperature 2000 to 2400 K) at 4.4 to 18 K/ps, at the stated density. Of several coolings of each, the amorphous one of lowest energy was annealed by the learned potential PET-MAD. The amorphous ones were 5 from NEP89 and 1 from the NEP fitted to PBEsol. VASP, in r²SCAN+rVV10 without spin, then relaxed each glass's atoms at 0 K. Springs hindered gas molecules from forming while it was hot. The density is an input. So fast a quench leaves far more dangling bonds than a real film has, and the composition may really crystallise or unmix.", "cell": "Number 6 of 6. One cell's values scatter about the glass's.", "atoms_in_the_cell": {"H": 38, "Si": 88}, "structure": {"method": "A learned potential's quench, last relaxed in r²SCAN+rVV10 by our DFT code.", "cubic_cell_side_angstrom": 12.95, "positions_angstrom": {"H": [[11.7, 3.08, 0.07], [5.05, 11.44, 4.0], [2.51, 0.66, 9.26], [6.71, 0.52, 7.99], [5.49, 2.1, 12.2], [6.91, 12.77, 2.26], [4.36, 7.2, 9.93], [5.94, 9.55, 4.91], [2.49, 5.0, 10.81], [7.6, 9.74, 7.33], [7.01, 2.28, 4.47], [3.77, 12.88, 1.03], [5.32, 3.19, 4.18], [5.78, 6.16, 4.81], [3.97, 8.39, 4.39], [4.72, 0.99, 5.02], [7.94, 11.77, 12.38], [8.23, 4.14, 4.27], [4.18, 1.01, 7.35], [6.1, 9.16, 10.37], [7.08, 4.55, 10.01], [2.59, 0.41, 12.18], [3.93, 3.08, 10.89], [5.59, 3.33, 6.65], [5.73, 1.11, 1.39], [10.71, 11.5, 0.58], [3.6, 4.06, 8.53], [4.81, 9.78, 7.75], [3.14, 8.57, 11.49], [1.66, 9.02, 4.34], [5.36, 10.66, 0.5], [2.88, 11.01, 12.71], [5.72, 11.57, 11.01], [7.65, 11.31, 8.7], [5.41, 4.44, 8.77], [3.47, 6.15, 7.68], [4.74, 0.2, 9.48], [4.5, 7.79, 6.35]], "Si": [[8.47, 7.16, 11.3], [0.59, 5.16, 8.68], [11.83, 10.3, 4.72], [12.37, 7.68, 10.88], [2.93, 9.05, 3.55], [8.87, 6.93, 0.71], [9.82, 8.83, 1.61], [10.32, 7.26, 9.68], [8.33, 4.66, 7.24], [6.82, 6.31, 1.9], [8.63, 9.37, 6.32], [10.12, 5.15, 8.6], [10.92, 1.44, 10.15], [8.52, 1.6, 12.66], [0.66, 9.57, 1.21], [0.43, 11.61, 10.87], [12.56, 9.73, 12.02], [1.24, 5.77, 1.28], [9.12, 2.43, 6.98], [4.9, 7.45, 0.87], [7.24, 8.97, 4.46], [0.72, 11.94, 2.04], [0.83, 3.01, 4.1], [10.96, 5.29, 4.76], [12.5, 1.02, 8.47], [2.54, 7.88, 1.54], [2.24, 3.65, 8.09], [8.89, 11.66, 9.44], [10.45, 10.21, 12.8], [3.25, 8.19, 10.04], [2.61, 2.41, 2.56], [12.04, 1.43, 4.56], [4.39, 3.88, 3.24], [3.58, 11.36, 3.77], [0.88, 2.44, 11.49], [12.49, 2.79, 1.33], [8.61, 10.73, 11.52], [1.59, 1.83, 9.34], [9.73, 0.55, 1.51], [2.85, 0.02, 2.19], [3.27, 6.96, 6.44], [4.5, 11.87, 10.19], [7.02, 6.71, 4.16], [9.11, 3.84, 12.21], [6.33, 3.68, 7.9], [6.16, 9.4, 0.62], [5.83, 4.25, 1.4], [12.41, 5.95, 12.58], [8.64, 5.35, 5.05], [9.97, 11.22, 5.83], [7.31, 5.15, 11.35], [10.05, 1.97, 3.33], [0.22, 12.23, 4.38], [11.01, 4.02, 2.72], [7.83, 9.81, 2.33], [8.18, 12.07, 2.64], [8.69, 0.86, 10.33], [2.29, 12.11, 5.59], [3.42, 4.23, 11.69], [11.8, 4.6, 7.03], [10.36, 5.19, 0.73], [12.72, 4.39, 10.82], [10.7, 10.91, 8.07], [7.47, 1.7, 8.51], [12.06, 0.45, 1.11], [6.34, 2.11, 0.48], [12.9, 11.64, 8.57], [11.49, 2.23, 6.75], [2.65, 11.99, 11.6], [1.15, 7.39, 9.26], [2.43, 3.2, 5.82], [3.59, 1.13, 5.98], [1.4, 8.41, 7.14], [8.27, 12.45, 4.91], [10.42, 8.58, 7.67], [10.56, 3.71, 10.37], [5.2, 5.49, 12.47], [12.28, 8.42, 6.13], [8.33, 1.78, 4.92], [12.35, 7.04, 4.24], [3.09, 5.25, 4.72], [1.89, 10.71, 7.47], [3.8, 10.16, 8.78], [1.0, 5.38, 3.61], [7.1, 9.01, 11.46], [11.87, 8.85, 2.78], [12.37, 0.6, 11.78], [1.94, 3.51, 0.53]]}}, "density": {"method": "It's an input.", "g_per_cm3": 1.92}, "pressure": {"method": "The static pressure at that density, in r²SCAN+rVV10 by our DFT code.", "known_error": "It was within 1.5 GPa of VASP's in 19 films. It depends on the quench, and isn't a prediction of a deposited film's stress.", "gpa": -0.4}, "thermal_conductivity": {"method": "Calculated by the harmonic theory of Allen and Feldman, in r²SCAN+rVV10 without spin, by our plane-wave PAW DFT code. That relaxed the cell's atoms again at its volume, to 0.003 eV/Å, and found its force constants by perturbation theory, at 500 eV and the k-point (¼, ¼, ¼). They were interpolated to 4×4×4 wavevectors. The long-ranged forces of the Born charges are left out in this cell, where the filled and empty levels at that k-point, which may be a defect's, lie within 0.5 eV, and the levels there are smeared by 0.05 eV. A mode's diffusivity sums its couplings to the others by the heat flux, and we gave that sum's delta function a Gaussian's standard deviation of 1.1 meV, which is four spacings of the lower half of the modes. The modes have Bose–Einstein statistics, and the structure is frozen at every temperature. Anharmonicity, the long free paths of sound waves, any electrons' heat and a film's interfaces are left out.", "known_error": "It failed its check, and can read far too low. For 17 films of silicon nitride, silicon and carbon at room temperature, it gave a median 0.7 of the measured value, and 0.4 to 1.0 for eight in ten. It told them apart no better than one constant does. Hydrogenated silicon came out at a third of the measured value, and a bulk diamond-like carbon at under a tenth. Three carbon films read 0.8 to 1.5 at room temperature, and 0.4 to 0.9 at 100 K.", "at_300_k_w_per_m_k": 0.479, "along_x_y_and_z_at_300_k_w_per_m_k": [0.321, 0.552, 0.565], "by_temperature_w_per_m_k": {"100 K": 0.298, "150 K": 0.381, "200 K": 0.43, "250 K": 0.46, "300 K": 0.479, "400 K": 0.501, "500 K": 0.512, "600 K": 0.519}}, "run_times": ["r²SCAN+rVV10 relaxation, perturbation theory and Allen–Feldman sums in our DFT code (126 atoms): 2,399 s on 16 vCPUs (AMD EPYC)."]}